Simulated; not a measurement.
{"formula": "SrP2", "space_group": "P2_1/m", "property": "Bader charges", "method": {"name": "r²SCAN, with Bader's analysis of the density", "program": "our DFT code", "known_error": "In our tests on over 100 crystals, our DFT code's and VASP's mean charges of an element differed by 0.01 e in the median, and by about 0.3 e at most, in perchlorates, where our DFT code's match a calculation with all the electrons."}, "notes": ["Sites are numbered by element in the order of the structure's list, and are given only where an element's atoms differ by 0.05 e or more.", "A Bader charge is not an oxidation state: in a salt it's usually smaller, and in an alloy it also counts how the atoms share the space.", "Our own script averages the atoms' charges, and gives any maximum of the density on a bond between two like atoms of a non-metal or metalloid to those atoms.", "Electrons between the atoms, as in an electride, count as an atom's unless the density has a maximum there."], "caution": "The crystal's structure or ground state is in some doubt; see the notes after the results.", "values": {"mean_charges_e": {"Sr": 1.41, "P": -0.7}, "charges_of_unlike_sites_e": {"P1": -0.78, "P2": -0.63}, "mean_basin_volumes_Å3": {"Sr": 18.5, "P": 25.5}}, "structure": {"cell": {"a": 4.329, "b": 3.73, "c": 8.718, "beta": 99.71}, "sites": [["Sr", "2e", 0.0753, 0.25, 0.2251], ["P", "2e", 0.4805, 0.25, 0.9275], ["P", "2e", 0.652, 0.25, 0.4843]], "relaxed_in": "r²SCAN", "starting_structure": "a calculated one from the Alexandria database"}, "ground_state": {"method": "r²SCAN", "program": "our DFT code", "energy_above_hull_meV_per_atom": 95, "magnetic_order": "none"}, "notes_on_the_results": {"notes": ["The remaining notes are on the crystal's structure and ground state.", "The crystal lies 95 meV per atom above another structure of this formula, one from the Materials Project in space group P2_1/c."]}, "run_times": {"this_property": ["Our DFT code, r²SCAN single point with Bader charges (6 atoms, 660 k-points): 15 s on 4 vCPUs (Intel Xeon)."]}}